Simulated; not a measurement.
{"formula": "ScRuAl4", "space_group": "Pmma", "property": "relaxed structure and formation energy", "method": {"name": "r²SCAN", "program": "dft", "known_error": "On alloys and other crystals with few anions or none in our tests, it missed measured formation enthalpies by 0.05 eV per atom and volumes by 1.5% on average. Its competing phases and elements may have used any of our builds. Put on one zero, their energies agreed within 0.13 meV per atom in nine of ten, but about one magnetic run in fifty ended in another state."}, "notes": ["A learned potential took the relaxation's first steps, and DFT finished it. No distortion of lower symmetry was looked for, except any that an order of spins or orbitals brings, so the crystal may be unstable against one.", "The hull is built from a list of measured and predicted phases of these elements, in the same method. Most of those were relaxed by a learned potential and then loosely by DFT, which in a few left the potential's cell as it was.", "In our tests the cohesive energies of 22 transition metals missed by 0.4 eV per atom on average, and a compound carries its elements' errors in proportion.", "The states at the Fermi level are averaged over about 0.1 eV.", "A label such as Al1 counts that element's sites, in the structure's order.", "The formation energy is relative to hcp Sc (ferromagnetic in r²SCAN, unlike the real metal; the moments lower that metal by about 40 meV per Sc atom), hcp Ru and fcc Al.", "Our list of phases has no other structure of this formula, so none was compared."], "structure": {"cell": {"a": 7.72, "b": 4.016, "c": 6.604}, "sites": [["Sc", "2e", 0.25, 0, 0.3817], ["Ru", "2e", 0.25, 0, 0.7937], ["Al", "2a", 0, 0, 0], ["Al", "2f", 0.25, 0.5, 0.05], ["Al", "4j", 0.0619, 0.5, 0.6886]], "relaxed_in": "r²SCAN", "before_relaxation": {"source": "a calculated one from the Alexandria database", "space_group": "Pmma", "cell": {"a": 7.742, "b": 4.028, "c": 6.658}, "sites": [["Sc", "2e", 0.25, 0, 0.3813], ["Ru", "2e", 0.25, 0, 0.7944], ["Al", "2a", 0, 0, 0], ["Al", "2f", 0.25, 0.5, 0.0518], ["Al", "4j", 0.062, 0.5, 0.686]]}}, "values": {"formation_energy_eV_per_atom": -0.547, "energy_above_hull_meV_per_atom": 103, "cohesive_energy_eV_per_atom": 4.66, "band_gap_eV": 0.0, "states_at_fermi_level_per_eV_per_atom": 0.31, "unenhanced_sommerfeld_coefficient_mJ_per_K2_per_mol_of_atoms": 0.73, "density_g_per_cm3": 4.12, "volume_Å3_per_atom": 17.06, "magnetic_order": "none", "dimensions_of_bonding": 3, "is_polar": false, "nearest_neighbours_Å": {"Ru–Al": 2.36, "Sc–Ru": 2.72}, "neighbours": {"Sc": "1 Ru at 2.72 Å and 12 Al (2 at 2.97, 6 at 3.17 and 4 at 3.20 Å)", "Ru": "8 Al (2 at 2.36, 4 at 2.57 and 2 at 2.63 Å) and 1 Sc at 2.72 Å", "Al1": "2 Ru at 2.36 Å (180° apart), 8 Al (4 at 2.80 and 4 at 2.91 Å) and 2 Sc at 3.17 Å [cuboctahedron]", "Al2": "2 Ru at 2.63 Å, 8 Al (2 at 2.79, 4 at 2.80 and 2 at 2.96 Å) and 2 Sc at 2.97 Å [distorted cuboctahedron]", "Al3": "2 Ru at 2.57 Å, 6 Al at 2.67 to 2.96 Å and 4 Sc (2 at 3.17 and 2 at 3.20 Å)"}, "lowest_mixture_of_other_formulas": [{"formula": "RuAl2", "space_group": "Fddd", "share_of_atoms": 0.5, "formation_energy_eV_per_atom": -0.769, "structure_is_from": "the Materials Project"}, {"formula": "ScAl2", "space_group": "Fd-3m", "share_of_atoms": 0.5, "formation_energy_eV_per_atom": -0.53, "structure_is_from": "the Materials Project"}], "energy_above_that_mixture_meV_per_atom": 103}, "notes_on_the_results": {"notes": ["No lower state came from starting with parallel or opposed spins."]}, "run_times": {"relaxation_and_ground_state": ["The learned potential PET-MAD, first guess at the structure, which DFT may not use (12 atoms): 18 s on 4 vCPUs (Intel Xeon).", "r²SCAN single point, 7 runs (12 atoms): from 10 s to 23 s (both of those: 168 k-points, spin-polarised, light settings) on 4 vCPUs, summing to 1.8 min.", "r²SCAN single point, 5 runs: from 7 s (12 atoms, 450 k-points) to 18 s (24 atoms, 84 k-points, spin-polarised, light settings) on 16 vCPUs, summing to 57 s.", "r²SCAN relaxation, 2 runs (12 atoms): 8 s (200 k-points, 5 steps) and 11 s (450 k-points, 4 steps) on 16 vCPUs (Intel Xeon).", "r²SCAN single point with band energies (12 atoms, 224 k-points, bands at 210 k-points): 6 s on 16 vCPUs (AMD EPYC).", "Together these used 30 vCPU-minutes."]}}